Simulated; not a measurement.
{"formula": "Y3Zn2In", "space_group": "P4/mmm", "property": "electric field gradients and quadrupole couplings", "method": {"name": "r²SCAN", "program": "dft", "known_error": "In our tests on 74 crystals, none a known magnet or with a U, 83 quadrupole couplings lay typically 10% from the measured ones, but small ones can be far off, and in four salts with nearly degenerate d orbitals Fe's Mössbauer splittings were mostly 1.6 to 3 times too large."}, "notes": ["The gradients are for atoms at rest. Vzz is the tensor's principal value of largest size. A coupling is the size of eQVzz/h, for the isotope's tabulated quadrupole moment Q (Stone, IAEA, INDC(NDS)-0833, 2021). A site's number counts its element's sites in the structure's order.", "Spin–orbit coupling is left out, which can move the gradients at and beside In. In our tests it moved some heavy elements' by next to nothing, and Bi's in Bi₂Se₃ by over half.", "The gradients are those of the magnetic state, whose order, uneven filling of the orbitals or slight distortion can give a site a gradient or an asymmetry that the structure's symmetry forbids. Where it makes a site's atoms differ, the largest is given. An NQR line leaves out the hyperfine field of that order, which would split it."], "caution": "Some of these results are doubtful; see the notes after them.", "values": {"sites": {"Y1": {"Vzz_1e21_V_per_m2": 1.72, "asymmetry": 0.0}, "Y2": {"Vzz_1e21_V_per_m2": -0.21, "asymmetry": 0.0}, "Zn": {"Vzz_1e21_V_per_m2": 0.44, "asymmetry": 0.0, "isotope": "67Zn", "quadrupole_coupling_size_MHz": 1.31, "highest_NQR_line_MHz": 0.393}, "In": {"Vzz_1e21_V_per_m2": -9.36, "asymmetry": 0.0, "Vzz_axis": "along c", "isotope": "115In", "quadrupole_coupling_size_MHz": 175, "highest_NQR_line_MHz": 29.1}}}, "structure": {"cell": {"a": 3.568, "c": 11.255}, "sites": [["Y", "1a", 0, 0, 0], ["Y", "2g", 0, 0, 0.3151], ["Zn", "2h", 0.5, 0.5, 0.153], ["In", "1d", 0.5, 0.5, 0.5]], "relaxed_in": "r²SCAN", "starting_structure": "a calculated one from the Alexandria database"}, "ground_state": {"method": "r²SCAN", "program": "dft", "energy_above_hull_meV_per_atom": 16, "magnetic_order": "antiferromagnetic"}, "notes_on_the_results": {"notes": ["By Löwdin's projections, In's p orbital along the axis of Vzz holds 0.98 electrons, and the two across it 0.77 each on average. These counts move charge from anions to cations, so they compare only between sites with like neighbours, and to about 0.03 electron. In our tests such counts followed large changes of a gradient, but not always those of about 10%.", "At Y1, Y2 and Zn, a coarser mesh of k-points may change the gradient by up to a quarter, or by 0.04 × 10²¹ V/m² where it is small.", "The remaining notes are on the crystal's structure and ground state.", "Each spin is spread over several atoms or lies between them. The spin density's absolute value adds up to 0.50 μB per formula unit, and the moments within atomic spheres, without their signs, to 0.21. The state that counts as parallel spins has a net moment of 0.30 μB per formula unit. DFT often gives a metal weak moments that the real one lacks, so this one's may not be real."]}, "run_times": {"this_property": ["r²SCAN single point with electric field gradients, 2 runs (6 atoms, spin-polarised): 3.3 min (1,296 k-points) and 4.8 min (2,560 k-points) on 4 vCPUs (Intel Xeon).", "r²SCAN single point (6 atoms, 588 k-points, spin-polarised): 1.8 min on 4 vCPUs (Intel Xeon).", "Together these used 39 vCPU-minutes."]}}